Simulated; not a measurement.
{"material": "amorphous Al₆₂B₃₈ oxynitride with 49% N", "family": "silicate glasses and oxynitrides", "design": {"base": "Al", "second": "B", "second_percent": 38, "third": null, "third_percent": 0, "fourth": null, "fourth_percent": 0, "nitrogen": 49}, "nominal_atomic_percent": {"Al": 28.12, "B": 17.23, "N": 26.78, "O": 27.87}, "method": "One cell of this glass, which learned potentials quenched from the melt and DFT then relaxed. One cell's values scatter about the glass's. Springs kept the hot anions from pairing. So fast a quench leaves more disorder than a real glass has, and the composition may really crystallise or unmix. VASP then calculated the cells in r²SCAN+rVV10 at one k-point, without spin. A cell counts as relaxed if no force is over 0.15 eV/Å. A learned potential proposes how the ions follow a strain or a field, and directions in which it slides are pinned. That can leave one cell's modulus a fifth too high. The moduli are Voigt's averages, an upper bound. Neighbours are counted within 1.32 times the cation's usual distance to its three nearest anions, and their means are over the cations. The mean bond length averages each kind of bond's median. The formation energy is from the elements' crystals and molecules, whose runs had their own cutoff and k-meshes, with no correction. The electrons' responses are plain r²SCAN's. The spectrum is of independent electrons on a finer mesh, with the empty bands raised by HSE06's shift. Tauc's line is fitted where α is 30,000 to 200,000 per cm, and no gap is given where it ends well below the cells' lowest transitions. The index is at 633 nm, from ε∞ in a finite field, with that spectrum's dispersion.", "check_against_measurements": {"summary": "Against measurements on dense films and bulk glasses of oxides and oxynitrides, this method's mean error, and its root-mean-square error in a change, were: density 1% low and 5% (45 cases); Young's modulus 18% low and 21% (29 cases); index 1% high and 3% (34 cases); dielectric constant κ 3% low and 37% (76 cases); Tauc gap 13% low and 23% (31 cases, and 1 with no value). Over amorphous materials of all sorts, they were 1% high and 2% for 50 bond lengths, and 1% high and 13% for 53 coordination numbers. No formation energy or thermal conductivity was compared.", "properties": {"density": {"bar": "met", "least_change_taken_as_resolved": "12%"}, "Young's modulus": {"bar": "missed, with an error in a change of 21% (23% among films), against a bar of 11% and 64% for predicting no change", "least_change_taken_as_resolved": "26%"}, "refractive index": {"bar": "missed, with an error in a change of 4.1% among films, against a bar of 3.5% and 19% for predicting no change", "least_change_taken_as_resolved": "7%"}, "dielectric constant κ": {"bar": "missed, with an error in a change of 37% (45% among films), against a bar of 15% and 90% for predicting no change", "least_change_taken_as_resolved": "45%"}, "Tauc gap": {"bar": "missed, with an error in a change of 23%, against a bar of 9% and 39% for predicting no change", "least_change_taken_as_resolved": "26%"}, "mean bond length": {"bar": "missed, with an error in a change of 2.7% among films, against a bar of 2% and 22% for predicting no change", "least_change_taken_as_resolved": "4%"}, "mean coordination number": {"bar": "missed, with an error in a change of 13% (15% among films), against a bar of 10% and 69% for predicting no change", "least_change_taken_as_resolved": "17%"}}}, "caution": "Some of these results are doubtful; see the notes after them.", "atoms_in_the_cell": {"Al": 27, "B": 17, "N": 26, "O": 27}, "density_g_per_cm3": 2.901, "youngs_modulus_gpa": 185.526, "mean_coordination": 3.977, "mean_bond_length_angstrom": 1.74, "formation_energy_ev_per_atom": -2.016, "bulk_modulus_gpa": 136.559, "shear_modulus_gpa": 72.837, "failures": [], "structure_from_the_learned_potential": {"cubic_cell_side_angstrom": 9.943, "positions_angstrom": {"Al": [[4.376, 1.853, 0.902], [8.442, 6.505, 3.586], [4.697, 7.572, 7.338], [9.59, 5.711, 6.583], [0.125, 1.403, 1.746], [2.548, 9.628, 7.59], [7.032, 2.165, 0.332], [3.002, 1.941, 5.585], [7.382, 4.178, 7.795], [8.238, 7.096, 8.716], [0.045, 4.853, 1.968], [9.285, 0.301, 8.814], [1.943, 3.724, 9.713], [5.028, 9.586, 2.606], [4.121, 7.01, 0.698], [7.027, 7.959, 1.693], [7.087, 5.285, 0.932], [4.953, 4.481, 5.946], [5.183, 4.336, 9.041], [7.384, 0.434, 3.96], [5.609, 2.645, 3.606], [9.198, 8.619, 6.168], [5.236, 1.684, 7.671], [0.914, 0.348, 4.836], [5.26, 7.141, 4.491], [2.211, 9.177, 0.567], [0.17, 2.675, 6.885]], "B": [[7.769, 3.998, 5.294], [4.296, 4.234, 1.429], [3.624, 9.16, 5.032], [0.884, 5.713, 9.091], [1.322, 5.313, 4.378], [2.274, 5.53, 6.752], [7.959, 0.836, 6.569], [1.295, 1.632, 9.215], [7.178, 6.394, 6.198], [6.901, 9.352, 7.859], [4.888, 8.897, 9.565], [5.49, 5.781, 2.902], [2.621, 0.772, 3.116], [8.571, 2.672, 3.24], [9.903, 8.706, 2.603], [3.493, 5.782, 8.148], [3.644, 4.287, 3.86]], "N": [[4.554, 6.203, 8.974], [3.856, 3.586, 0.212], [4.143, 3.23, 4.877], [8.28, 8.819, 8.03], [1.269, 5.495, 5.79], [0.933, 5.075, 0.442], [6.642, 0.592, 7.141], [8.731, 3.955, 6.423], [3.617, 8.659, 6.334], [8.472, 0.228, 5.394], [3.5, 0.589, 1.961], [8.49, 6.889, 5.569], [7.038, 3.954, 9.633], [1.197, 0.197, 9.007], [3.574, 9.112, 9.147], [3.746, 5.684, 6.695], [5.631, 3.517, 7.422], [2.879, 0.369, 4.529], [1.234, 2.737, 8.334], [5.183, 5.391, 1.521], [2.102, 5.494, 8.238], [6.516, 6.784, 3.152], [7.538, 3.229, 4.116], [9.753, 6.249, 8.338], [4.625, 5.47, 4.001], [5.313, 8.478, 0.954]], "O": [[9.609, 3.173, 2.468], [5.513, 1.457, 9.468], [6.836, 9.389, 2.654], [5.696, 0.972, 4.072], [3.559, 1.334, 7.165], [0.451, 9.46, 1.524], [4.01, 3.547, 2.588], [7.255, 6.02, 7.613], [1.336, 1.262, 3.115], [8.855, 7.823, 2.381], [0.895, 9.3, 6.416], [0.357, 8.857, 3.879], [6.777, 5.039, 5.533], [6.015, 7.26, 6.071], [8.564, 1.324, 2.948], [8.881, 1.471, 7.443], [2.275, 4.638, 3.703], [0.239, 5.69, 3.58], [5.981, 2.271, 1.798], [7.449, 6.894, 0.3], [1.429, 2.091, 0.635], [4.391, 8.546, 3.974], [8.588, 1.264, 0.259], [2.574, 7.572, 1.216], [8.281, 5.262, 2.174], [5.84, 8.611, 8.435], [1.181, 2.052, 5.599]]}}, "structure_relaxed_by_dft": {"cubic_cell_side_angstrom": 9.926, "positions_angstrom": {"Al": [[4.354, 1.86, 0.909], [8.415, 6.493, 3.589], [4.697, 7.559, 7.353], [9.593, 5.714, 6.588], [0.123, 1.405, 1.741], [2.531, 9.587, 7.561], [7.007, 2.151, 0.333], [2.987, 1.93, 5.574], [7.381, 4.167, 7.781], [8.224, 7.096, 8.715], [0.04, 4.85, 1.982], [9.267, 0.301, 8.796], [1.94, 3.737, 9.69], [5.021, 9.574, 2.603], [4.115, 7.0, 0.7], [7.009, 7.946, 1.702], [7.077, 5.272, 0.927], [4.96, 4.472, 5.912], [5.176, 4.337, 9.009], [7.367, 0.439, 3.948], [5.571, 2.638, 3.593], [9.199, 8.604, 6.138], [5.224, 1.678, 7.653], [0.91, 0.352, 4.819], [5.229, 7.129, 4.515], [2.188, 9.15, 0.564], [0.182, 2.677, 6.864]], "B": [[7.769, 3.995, 5.295], [4.292, 4.241, 1.423], [3.613, 9.131, 5.019], [0.887, 5.72, 9.092], [1.318, 5.294, 4.366], [2.286, 5.47, 6.735], [7.954, 0.849, 6.547], [1.298, 1.639, 9.184], [7.175, 6.388, 6.198], [6.886, 9.352, 7.838], [4.868, 8.893, 9.553], [5.484, 5.783, 2.906], [2.613, 0.763, 3.109], [8.56, 2.664, 3.245], [9.896, 8.679, 2.601], [3.483, 5.758, 8.135], [3.631, 4.285, 3.852]], "N": [[4.544, 6.207, 8.947], [3.852, 3.595, 0.207], [4.113, 3.221, 4.871], [8.263, 8.813, 8.009], [1.276, 5.449, 5.781], [0.924, 5.079, 0.454], [6.634, 0.605, 7.11], [8.739, 3.96, 6.423], [3.61, 8.603, 6.311], [8.471, 0.237, 5.375], [3.486, 0.586, 1.954], [8.482, 6.882, 5.562], [7.026, 3.94, 9.612], [1.199, 0.202, 8.988], [3.547, 9.059, 9.122], [3.745, 5.641, 6.69], [5.632, 3.509, 7.396], [2.87, 0.36, 4.526], [1.248, 2.746, 8.307], [5.176, 5.401, 1.515], [2.102, 5.435, 8.235], [6.5, 6.783, 3.17], [7.538, 3.212, 4.131], [9.762, 6.289, 8.331], [4.617, 5.458, 4.003], [5.298, 8.469, 0.954]], "O": [[9.601, 3.171, 2.468], [5.481, 1.454, 9.451], [6.827, 9.382, 2.641], [5.675, 0.97, 4.07], [3.551, 1.31, 7.142], [0.459, 9.437, 1.518], [4.032, 3.537, 2.584], [7.263, 6.004, 7.619], [1.322, 1.25, 3.109], [8.839, 7.805, 2.382], [0.909, 9.289, 6.407], [0.369, 8.826, 3.883], [6.771, 5.033, 5.531], [6.012, 7.256, 6.081], [8.546, 1.32, 2.933], [8.88, 1.475, 7.431], [2.261, 4.638, 3.654], [0.221, 5.687, 3.591], [5.971, 2.266, 1.798], [7.425, 6.887, 0.306], [1.413, 2.106, 0.625], [4.386, 8.529, 3.952], [8.562, 1.252, 0.259], [2.56, 7.546, 1.227], [8.252, 5.247, 2.183], [5.824, 8.617, 8.419], [1.172, 2.049, 5.575]]}}, "notes_on_the_results": {"known_limit": "Over the 6 cells of amorphous Al₆₂B₃₈ oxynitride with 49% N, 6 of the 100 B atoms have only two neighbours. The learned potential's fast quench often leaves such atoms, so boron's coordination here, and the properties that depend on it, needn't be a real glass's."}, "run_times": ["melt and quench on the learned potential PET-MAD-S 1.6 (with VASP's single points, to correct its pressure), 6 runs (95 to 99 atoms): 6,645 to 11,014 s each on 4 vCPUs (AMD EPYC).", "r²SCAN+rVV10 relaxation in VASP, 6 runs (95 to 99 atoms): 226 to 645 s each on 16 vCPUs (AMD EPYC).", "r²SCAN response to a field in VASP, 4 runs (95 to 99 atoms): 375 to 657 s each on 16 vCPUs (AMD EPYC, Intel Xeon).", "r²SCAN+rVV10 force constants in VASP, 4 runs (95 to 99 atoms): 307 to 679 s each on 16 vCPUs (AMD EPYC, Intel Xeon).", "r²SCAN+rVV10 elastic constants in VASP, 6 runs (95 to 99 atoms): 577 to 1,177 s each on 16 vCPUs (AMD EPYC, Intel Xeon).", "HSE06 levels in VASP, 4 runs (95 to 99 atoms): 73 to 100 s each on 16 vCPUs (AMD EPYC, Intel Xeon).", "r²SCAN optical spectrum in VASP, 4 runs (95 to 99 atoms): 339 to 390 s each on 16 vCPUs (AMD EPYC, Intel Xeon)."]}